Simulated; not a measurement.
{"formula": "C14H14CdCl2N2O", "space_group": "P-1", "property": "spin–orbit splittings at the band edges", "method": {"name": "r²SCAN with spin–orbit coupling", "program": "dft", "known_error": "In our tests on 11 semiconductors with no atom heavier than tellurium, r²SCAN's split-off energies were typically 5% under the measured ones (in Carrier and Wei, arXiv:cond-mat/0403409), while its gaps are usually too narrow, and its spin splittings have had only one test against measurement (Sakano et al., arXiv:1205.3005)."}, "notes": ["The bands, and so the gap, were made self-consistent with spin–orbit coupling, with no atom moved.", "The crystal has an inversion, which with time reversal keeps every level twofold, so no band's spins are split.", "Coordinates of k are in the reciprocal axes of the conventional cell.", "The remaining notes are on the crystal's structure and ground state.", "In a crystal of molecules, the gap in r²SCAN+rVV10 was typically 35 to 45% narrower than by G₀W₀ in our tests."], "structure": {"cell": {"a": 7.677, "b": 9.196, "c": 10.518, "alpha": 94.27, "beta": 92.35, "gamma": 96.35}, "sites": [["N", "2i", 0.2312, 0.394, 0.1818], ["N", "2i", 0.2524, 0.5509, 0.972], ["H", "2i", 0.0471, 0.2314, 0.4852], ["H", "2i", 0.0859, 0.4097, 0.5654], ["H", "2i", 0.1512, 0.9767, 0.8071], ["H", "2i", 0.1521, 0.8109, 0.9809], ["H", "2i", 0.2373, 0.8694, 0.4709], ["H", "2i", 0.1522, 0.0027, 0.5769], ["H", "2i", 0.2456, 0.1147, 0.3692], ["H", "2i", 0.2645, 0.3035, 0.543], ["H", "2i", 0.3367, 0.3655, 0.8759], ["H", "2i", 0.3434, -0.0027, 0.1712], ["H", "2i", 0.3649, 0.1393, 0.9741], ["H", "2i", 0.3511, 0.6532, 0.5566], ["H", "2i", 0.3564, 0.4876, 0.7287], ["H", "2i", 0.3793, 0.9993, 0.5692], ["Cd", "2i", 0.207, 0.6341, 0.1804], ["C", "2i", 0.1401, 0.33, 0.5017], ["C", "2i", 0.1976, 0.8701, 0.7906], ["C", "2i", 0.1989, 0.7772, 0.8883], ["C", "2i", 0.2177, 0.3198, 0.2851], ["C", "2i", 0.2525, 0.8275, 0.6698], ["C", "2i", 0.2539, 0.9292, 0.565], ["C", "2i", 0.2563, 0.1743, 0.2846], ["C", "2i", 0.2558, 0.6384, 0.8682], ["C", "2i", 0.2827, 0.3304, 0.0725], ["C", "2i", 0.2934, 0.4184, 0.9631], ["C", "2i", 0.3103, 0.109, 0.1724], ["C", "2i", 0.3236, 0.1868, 0.0638], ["C", "2i", 0.3086, 0.6881, 0.6502], ["C", "2i", 0.3111, 0.5944, 0.7473], ["O", "2i", 0.1661, 0.3994, 0.3848], ["Cl", "2i", 0.0235, 0.2177, 0.7746], ["Cl", "2i", 0.4803, 0.7647, 0.2781]], "relaxed_in": "r²SCAN+rVV10", "starting_structure": "a measured one from the Crystallography Open Database"}, "values": {"r²SCAN_gap_without_the_coupling_eV": 2.1, "r²SCAN_gap_with_the_coupling_eV": 2.1, "valence_top_at": "near k = (0, 0.42, 0.42)", "conduction_bottom_at": "near k = (0.42, 0.04, 0.08)", "valence_spin_splitting_meV": 0, "valence_spin_splitting_coefficient_α_eV_Å": 0, "conduction_spin_splitting_meV": 0, "conduction_spin_splitting_coefficient_α_eV_Å": 0}, "ground_state": {"method": "r²SCAN+rVV10", "program": "dft", "energy_above_hull_meV_per_atom": 198, "magnetic_order": "none"}, "notes_on_the_results": {"notes": ["Without the coupling, neither edge is a threefold level that lies clear of the other bands, so no split-off energy is given.", "The remaining notes are on the crystal's structure and ground state.", "Its volume ends 7% smaller than in the measured structure from which it began. The calculation leaves out thermal and zero-point expansion."]}, "run_times": {"this_property": ["r²SCAN single point, 2 runs (68 atoms): 18 s (12 k-points) and 20 s (60 k-points) on 16 vCPUs.", "r²SCAN single point with band energies, 2 runs (68 atoms, 12 k-points): 41 s (bands at 38 k-points) and 82 s (bands at 83 k-points) on 16 vCPUs (Intel Xeon).", "r²SCAN+SOC single point with band energies (68 atoms, 12 k-points, with a search for the band edges over many further k-points): 52 s on 16 vCPUs (Intel Xeon).", "Together these used 57 vCPU-minutes."]}}